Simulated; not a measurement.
{"formula": "Ca2Rh2AsP", "space_group": "Pmc2_1", "property": "relaxed structure and formation energy", "method": {"name": "r²SCAN", "program": "dft", "known_error": "On compounds other than oxides and halides in our tests, it missed measured formation enthalpies by 0.06 eV per atom and volumes by 1.6% on average. Its competing phases and elements may have used any of our builds. Put on one zero, their energies agreed within 0.13 meV per atom in nine of ten, but about one magnetic run in fifty ended in another state."}, "notes": ["A learned potential took the relaxation's first steps, and DFT finished it. No distortion of lower symmetry was looked for, except any that an order of spins or orbitals brings, so the crystal may be unstable against one.", "The hull is built from a list of measured and predicted phases of these elements, in the same method. Most of those were relaxed by a learned potential and then loosely by DFT, which in a few left the potential's cell as it was.", "In our tests the cohesive energies of 22 transition metals missed by 0.4 eV per atom on average, and a compound carries its elements' errors in proportion.", "The states at the Fermi level are averaged over about 0.1 eV.", "A label such as Ca1 counts that element's sites, in the structure's order.", "Our list of phases has no other structure of this formula, so none was compared."], "structure": {"cell": {"a": 4.337, "b": 8.231, "c": 6.737}, "sites": [["Ca", "2a", 0, 0.0995, 0], ["Ca", "2a", 0, 0.3715, 0.4552], ["Rh", "2b", 0.5, 0.1611, 0.6966], ["Rh", "2b", 0.5, 0.3528, 0.0778], ["As", "2b", 0.5, 0.125, 0.3288], ["P", "2b", 0.5, 0.4219, 0.7599]], "relaxed_in": "r²SCAN", "before_relaxation": {"source": "a calculated one, made by putting other elements into a structure from the Materials Project or the Crystallography Open Database and relaxing it with the learned potential PET-OMat", "space_group": "Pmc2_1", "cell": {"a": 4.373, "b": 8.333, "c": 6.725}, "sites": [["Ca", "2a", 0, 0.101, 0], ["Ca", "2a", 0, 0.37, 0.4579], ["Rh", "2b", 0.5, 0.1608, 0.6969], ["Rh", "2b", 0.5, 0.3532, 0.0841], ["As", "2b", 0.5, 0.1221, 0.3274], ["P", "2b", 0.5, 0.4215, 0.7632]]}}, "values": {"formation_energy_eV_per_atom": -1.065, "energy_above_hull_meV_per_atom": 50, "cohesive_energy_eV_per_atom": 4.62, "band_gap_eV": 0.0, "states_at_fermi_level_per_eV_per_atom": 0.66, "unenhanced_sommerfeld_coefficient_mJ_per_K2_per_mol_of_atoms": 1.56, "density_g_per_cm3": 5.41, "volume_Å3_per_atom": 20.04, "magnetic_order": "none", "dimensions_of_bonding": 3, "is_polar": true, "nearest_neighbours_Å": {"Rh–P": 2.19, "Rh–As": 2.5, "Ca–P": 3.01, "Ca–Rh": 3.02}, "neighbours": {"Ca1": "6 Rh (2 at 3.02, 2 at 3.05 and 2 at 3.33 Å) and 4 As (2 at 3.07 and 2 at 3.11 Å)", "Ca2": "4 P (2 at 3.01 and 2 at 3.05 Å) and 2 As at 3.09 Å [CaP₄As₂ trigonal prism]", "Rh1": "1 P at 2.19 Å, 2 As at 2.50 and 2.52 Å, 1 Rh at 3.01 Å and 6 Ca (2 at 3.02, 2 at 3.22 and 2 at 3.33 Å)", "Rh2": "2 P at 2.22 Å (109° apart), 1 As at 2.53 Å, 1 Rh at 3.01 Å and 2 Ca at 3.05 Å", "As": "3 Rh (1 at 2.50, 1 at 2.52 and 1 at 2.53 Å) and 6 Ca (2 at 3.07, 2 at 3.09 and 2 at 3.11 Å)", "P": "3 Rh (1 at 2.19 and 2 at 2.22 Å) and 4 Ca (2 at 3.01 and 2 at 3.05 Å)"}, "shortest_distances_of_other_pairs_Å": {"Ca–Ca": 3.75}, "lowest_mixture_of_other_formulas": [{"formula": "Ca5Rh19P12", "space_group": "P-62m", "share_of_atoms": 0.5, "formation_energy_eV_per_atom": -1.03, "structure_is_from": "the Materials Project"}, {"formula": "Ca3As2", "space_group": "Pnma", "share_of_atoms": 0.312, "formation_energy_eV_per_atom": -1.376, "structure_is_from": "our own calculations"}, {"formula": "Ca3Rh2As2", "space_group": "Pbcm", "share_of_atoms": 0.146, "formation_energy_eV_per_atom": -1.043, "structure_is_from": "Alexandria"}, {"formula": "CaRh2", "space_group": "P6_3/mmc", "share_of_atoms": 0.042, "formation_energy_eV_per_atom": -0.448, "structure_is_by_analogy": true}], "energy_above_that_mixture_meV_per_atom": 50}, "notes_on_the_results": {"notes": ["Through its 4 As, Ca1 shares edges with 6 Ca and 2 Rh, and corners with 8 Ca (Ca–As–Ca 136 to 142°) and 8 Rh. Through its 2 As and 4 P, Ca2 shares faces with 2 Ca, edges with 4 Ca and 6 Rh, and corners with 8 Ca (Ca–As/P–Ca 137 to 152°) and 6 Rh. Through its 2 As and 1 P, Rh1 shares edges with 4 Ca, and corners with 8 Ca and 6 Rh (Rh–P/As–Rh 86 to 135°). Through its 1 As and 2 P, Rh2 shares edges with 4 Ca, and corners with 6 Ca and 6 Rh (Rh–P/As–Rh 86 to 138°).", "The formation energy is relative to fcc Ca, fcc Rh, black As (not its usual form) and black P (measured enthalpies usually start from red P or else from white P, which lies higher).", "No lower state came from starting with parallel or opposed spins."]}, "run_times": {"relaxation_and_ground_state": ["The learned potential PET-MAD, first guess at the structure, which DFT may not use (12 atoms): 11 s on 4 vCPUs (AMD EPYC).", "r²SCAN single point, 7 runs (12 atoms): from 14 s (144 k-points, light settings) to 41 s (360 k-points) on 4 vCPUs (AMD EPYC), summing to 3.1 min.", "r²SCAN single point, 4 runs (spin-polarised, light settings): from 17 s (12 atoms, 144 k-points) to 21 s (24 atoms, 72 k-points) on 16 vCPUs (AMD EPYC), summing to 78 s.", "r²SCAN relaxation (12 atoms, 144 k-points, 7 steps): 18 s on 16 vCPUs (AMD EPYC).", "r²SCAN single point with band energies (12 atoms, 200 k-points, bands at 176 k-points): 30 s on 16 vCPUs (AMD EPYC).", "Together these used 47 vCPU-minutes."]}}